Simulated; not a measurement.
{"film": "amorphous In–Zn oxide (In:Zn = 5:1)", "defect": "none", "method": "Plane-wave PAW DFT in VASP 6.6.1, with the potentials In_d, Ga_d_GW, Zn, O and H, at 450 eV, in a periodic amorphous cell of about 72 metal atoms, made self-consistent at the one k-point (¼, ¼, ¼). Each run begins with a rough one in PBEsol, which in a charged cell gives a BRMIX warning, as it starts from neutral atoms. Every run is a single point at a structure that r²SCAN relaxed in our DFT code, in a cell that a learned potential had quenched. r²SCAN and LAK are meta-GGAs, and HSE06 is a screened hybrid. A quadrupole coupling, as NMR sees it, is C_Q = eQV_zz/h, where V_zz is the largest principal value in size of the electric field gradient at the nucleus, with the atoms at rest and no spin. η is that tensor's asymmetry, from 0 to 1, and near 1 the sign of C_Q means little. Q is 2.85783 for ²H, −25.58 for ¹⁷O, 772 for ¹¹⁵In, 107 for ⁷¹Ga and 122 for ⁶⁷Zn, in mb (Pyykkö, Mol. Phys. 116, 1328, 2018), the last good to 8%. The cores are frozen, so their polarisation is left out. Semicore r²SCAN frees the s and p shells under the metals' d shells, with their _sv_GW potentials at 520 eV. In, Ga and Zn count as bonded to O within 2.65, 2.35 and 2.5 Å, and to H within 2.45, 2.2 and 2.25, and H to O within 1.3.", "film's_making": "The film is modelled by 7 cubic, periodic and stoichiometric cells of 174 atoms, with no surface and no hydrogen of their own. A learned potential cooled each from a melt, at 30 K/ps from 1,900 to 700 K, at no pressure. Most compositions were cooled more slowly, but those like this one then tend to crystallise. 1 more of this film's cells was dropped for beginning to crystallise. r²SCAN relaxed the cells to zero pressure, though a cube keeps a shear stress of about 1 GPa, and aged them: it put a vacancy (neutral, and +2) or a proton at each O, or a hydride beside each metal atom, relaxed, undid that and relaxed again, and kept any form that was over 0.04 eV lower with no O–O or metal–metal bond. A wider search can still find lower ones. A sputtered or ALD film isn't made so, and its structure may differ.", "known_errors": "Against PySCF's r²SCAN with all electrons in 11 small molecules, the gradients at In, Ga and Zn were on average 10 to 12% too small with the usual potentials, and 2 to 4% with semicore ones, which free the next s and p shells. With either they were about 4% too small at O, and 3% too large at H. In four cells of amorphous InGaZnO₄, semicore potentials raised In's by 10%, Ga's by 9% and Zn's by 4%. No value here is corrected for that. In five defects' cells with the usual potentials, a cutoff of 600 eV or four k-points moved an element's in r²SCAN by under 1% on average. No larger cell was tried, and no second code has repeated a film.", "lab_check": "Against seven measured couplings of Zn, Ga and O in crystalline oxides and hydroxides, r²SCAN's median miss was 20%, which misses our bar of 15%, LAK's 20% and HSE06's 18%. r²SCAN's were 20 to 26% too small at three Ga, 43% at the one Zn, and up to 17% too large at three O. With semicore potentials, which we tried afterwards, its median miss was 18%. We found none at In or H, or in a film.", "series": "Quadrupole couplings: perfect cells of amorphous In–Zn oxide (In:Zn = 5:1)", "cell": {"name": "cell 1", "atoms": "In60 Zn12 O102", "side_Å": 13.3, "film's_density_g/cm³": 6.63}, "¹¹⁵In": {"columns": "the atom (and its neighbours), its shortest and longest bonds in Å, C_Q in MHz in r²SCAN, LAK, HSE06 and semicore r²SCAN, and η in r²SCAN", "rows": ["0 (5 O) 2.03 2.43 235 233 247 253 0.79", "1 (5 O) 2.04 2.27 276 274 290 304 0.36", "2 (5 O) 2.10 2.15 170 168 178 191 0.53", "3 (5 O) 2.08 2.28 -266 -265 -281 -275 0.84", "4 (6 O) 2.05 2.59 251 249 263 272 0.68", "5 (6 O) 2.09 2.30 -186 -185 -196 -199 0.07", "6 (6 O) 2.09 2.41 -185 -183 -195 -208 0.94", "7 (5 O) 2.03 2.18 -235 -232 -248 -254 0.18", "8 (5 O) 2.12 2.28 -186 -182 -196 -219 0.94", "9 (6 O) 2.12 2.26 149 147 156 160 0.78", "10 (5 O) 2.08 2.26 297 292 316 335 0.72", "11 (6 O) 2.10 2.30 -174 -174 -185 -193 0.82", "12 (6 O) 2.10 2.36 191 188 202 209 0.54", "13 (4 O) 2.01 2.13 310 307 328 343 0.71", "14 (6 O) 2.05 2.38 -278 -277 -291 -287 0.85", "15 (5 O) 2.06 2.29 -279 -278 -296 -292 0.18", "16 (6 O) 2.14 2.29 211 208 223 241 0.64", "17 (6 O) 2.04 2.50 -307 -305 -326 -331 0.64", "18 (6 O) 2.13 2.32 -150 -148 -158 -159 0.58", "19 (6 O) 2.12 2.48 225 224 238 240 0.31", "20 (6 O) 2.11 2.59 -204 -201 -215 -223 0.49", "21 (5 O) 2.08 2.28 224 220 236 255 0.51", "22 (6 O) 2.08 2.31 208 206 219 224 0.66", "23 (6 O) 2.04 2.39 -227 -227 -239 -242 0.92", "24 (6 O) 2.06 2.35 158 158 168 167 0.17", "25 (5 O) 2.10 2.33 -276 -271 -296 -306 0.58", "26 (6 O) 2.15 2.25 89 87 94 98 0.91", "27 (5 O) 2.08 2.25 134 132 140 146 0.95", "28 (6 O) 2.12 2.53 273 271 285 287 0.26", "29 (5 O) 2.01 2.20 -192 -190 -202 -209 0.40", "30 (5 O) 2.07 2.23 168 166 178 180 0.72", "31 (4 O) 2.02 2.11 -155 -153 -166 -164 0.95", "32 (6 O) 2.09 2.34 -158 -157 -165 -154 0.32", "33 (5 O) 2.04 2.56 342 339 361 368 0.30", "34 (6 O) 2.09 2.52 319 316 335 327 0.42", "35 (6 O) 2.07 2.34 236 233 246 261 0.76", "36 (6 O) 2.12 2.41 -217 -216 -229 -232 0.71", "37 (6 O) 2.09 2.42 111 111 118 121 0.92", "38 (6 O) 2.06 2.36 -259 -259 -270 -259 0.57", "39 (5 O) 2.07 2.38 -231 -228 -245 -250 0.61", "40 (6 O) 2.13 2.31 -24 -23 -27 -35 0.20", "41 (6 O) 2.04 2.42 254 251 265 270 0.66", "42 (6 O) 2.10 2.50 140 139 147 146 0.49", "43 (6 O) 2.04 2.49 240 239 251 247 0.43", "44 (4 O) 2.04 2.09 167 165 178 193 0.38", "45 (6 O) 2.07 2.31 97 96 101 105 0.82", "46 (5 O) 2.07 2.26 -155 -153 -161 -161 0.76", "47 (5 O) 2.04 2.18 -232 -231 -246 -242 0.83", "48 (6 O) 2.08 2.33 174 174 182 199 0.39", "49 (6 O) 2.14 2.43 -194 -193 -206 -220 0.48", "50 (6 O) 2.13 2.24 -163 -161 -172 -172 0.42", "51 (6 O) 2.10 2.26 64 63 67 70 0.85", "52 (6 O) 2.07 2.33 336 334 351 353 0.47", "53 (6 O) 2.03 2.47 -287 -286 -302 -302 0.22", "54 (5 O) 1.99 2.32 135 132 138 -133 0.96", "55 (6 O) 2.06 2.58 -307 -304 -324 -324 0.48", "56 (5 O) 1.99 2.28 290 286 307 317 0.93", "57 (6 O) 2.13 2.32 -164 -163 -174 -178 0.28", "58 (6 O) 2.03 2.30 -262 -259 -276 -266 0.17", "59 (6 O) 2.07 2.42 192 192 201 212 0.36"], "mean_size_of_C_Q_MHz": {"all": {"r²SCAN": 210, "LAK": 208, "HSE06": 222, "semicore r²SCAN": 226}, "the 3 with 4 O": {"r²SCAN": 211, "LAK": 208, "HSE06": 224, "semicore r²SCAN": 233}, "the 19 with 5 O": {"r²SCAN": 228, "LAK": 225, "HSE06": 240, "semicore r²SCAN": 247}, "the 38 with 6 O": {"r²SCAN": 202, "LAK": 200, "HSE06": 212, "semicore r²SCAN": 216}}}, "⁶⁷Zn": {"columns": "the atom (and its neighbours), its shortest and longest bonds in Å, C_Q in MHz in r²SCAN, LAK, HSE06 and semicore r²SCAN, and η in r²SCAN", "rows": ["60 (4 O) 1.88 2.38 40.4 41.0 41.1 41.5 0.57", "61 (4 O) 1.95 2.13 20.0 20.4 20.2 21.7 0.83", "62 (4 O) 1.93 2.03 21.8 22.1 22.1 22.5 0.65", "63 (4 O) 1.92 2.05 19.9 20.2 20.3 21.7 0.74", "64 (5 O) 1.93 2.41 30.6 31.3 30.9 32.2 0.82", "65 (5 O) 2.02 2.07 17.8 18.2 17.7 18.0 0.20", "66 (4 O) 1.91 2.03 19.3 19.7 19.9 20.0 0.65", "67 (5 O) 1.98 2.35 -16.1 -16.5 -16.8 -16.0 0.67", "68 (5 O) 1.98 2.24 -18.5 -18.9 -19.0 -18.4 0.55", "69 (4 O) 1.93 2.04 23.4 23.8 23.8 24.4 0.94", "70 (4 O) 1.89 2.08 -17.1 -17.3 -17.8 -17.0 0.52", "71 (4 O) 1.96 2.01 -14.2 -14.5 -14.9 -14.3 0.63"], "mean_size_of_C_Q_MHz": {"all": {"r²SCAN": 21.6, "LAK": 22.0, "HSE06": 22.0, "semicore r²SCAN": 22.3}, "the 8 with 4 O": {"r²SCAN": 22.0, "LAK": 22.4, "HSE06": 22.5, "semicore r²SCAN": 22.9}, "the 4 with 5 O": {"r²SCAN": 20.8, "LAK": 21.2, "HSE06": 21.1, "semicore r²SCAN": 21.2}}}, "¹⁷O": {"columns": "the atom (and its neighbours), its shortest and longest bonds in Å, C_Q in MHz in r²SCAN, LAK, HSE06 and semicore r²SCAN, and η in r²SCAN", "rows": ["72 (In4) 2.13 2.27 4.72 4.38 5.02 4.73 0.35", "73 (In4) 2.11 2.34 2.70 2.51 2.93 2.70 0.76", "74 (In3Zn) 2.07 2.26 2.86 2.77 2.92 2.86 0.32", "75 (In3Zn) 2.08 2.37 1.28 1.24 1.27 1.28 0.87", "76 (In4) 2.15 2.24 2.94 2.71 3.12 2.94 0.09", "77 (In2Zn) 1.93 2.03 5.30 4.79 5.61 5.29 0.46", "78 (In4) 2.10 2.29 -2.01 -1.89 -2.16 -2.00 0.36", "79 (In4) 2.10 2.50 2.88 2.74 3.02 2.86 0.52", "80 (In3) 2.13 2.20 2.07 1.93 2.22 2.06 0.89", "81 (In3Zn) 2.04 2.13 -3.00 -2.82 -3.21 -2.98 0.60", "82 (In3Zn) 1.96 2.42 3.09 2.82 3.24 3.08 0.74", "83 (In4) 2.12 2.23 1.19 1.17 1.21 1.18 0.76", "84 (In2Zn2) 1.94 2.19 -1.50 -1.49 -1.56 -1.48 0.79", "85 (In4) 2.11 2.38 -2.26 -2.17 -2.33 -2.24 0.61", "86 (In3Zn) 2.15 2.24 2.06 1.88 2.30 2.06 0.70", "87 (In4) 2.08 2.27 2.73 2.52 2.91 2.71 0.58", "88 (In3Zn) 2.04 2.24 -2.74 -2.62 -2.91 -2.72 0.87", "89 (In3) 2.04 2.14 4.73 4.30 4.99 4.70 0.80", "90 (In3Zn) 2.01 2.35 -1.83 -1.70 -2.01 -1.82 0.42", "91 (In3Zn) 1.95 2.47 -3.14 -2.98 -3.31 -3.11 0.68", "92 (In4) 2.13 2.25 -1.36 -1.22 -1.48 -1.34 0.56", "93 (In4) 2.07 2.20 -2.94 -2.79 -3.06 -2.92 0.62", "94 (In4) 2.10 2.35 -3.06 -2.90 -3.23 -3.04 0.47", "95 (In3) 1.99 2.08 5.14 4.72 5.40 5.13 0.53", "96 (In4) 2.15 2.33 -2.53 -2.38 -2.70 -2.53 0.57", "97 (In5) 2.18 2.41 2.29 2.26 2.32 2.27 0.28", "98 (In3) 2.01 2.13 5.77 5.32 6.08 5.76 0.55", "99 (In4) 2.12 2.36 2.85 2.61 3.05 2.84 0.68", "100 (In3Zn) 2.03 2.21 2.04 1.97 2.12 2.05 0.91", "101 (In3Zn) 1.88 2.33 3.71 3.38 3.97 3.71 0.53", "102 (In3Zn) 2.01 2.27 -2.57 -2.41 -2.73 -2.53 0.58", "103 (In3Zn) 1.95 2.56 2.43 2.31 2.55 2.43 0.83", "104 (In3Zn) 2.05 2.35 3.53 3.28 3.70 3.51 0.94", "105 (In2Zn2) 1.89 2.28 -2.33 -2.23 -2.40 -2.33 0.17", "106 (In2Zn2) 1.98 2.34 2.86 2.66 3.03 2.86 0.72", "107 (In3) 2.05 2.12 3.31 3.00 3.53 3.30 0.84", "108 (In4) 2.17 2.28 2.93 2.74 3.13 2.94 0.57", "109 (In3Zn) 2.02 2.23 -1.43 -1.38 -1.48 -1.42 0.30", "110 (In3) 2.10 2.15 5.38 4.99 5.62 5.35 0.35", "111 (In3Zn) 2.06 2.16 -1.97 -1.81 -2.13 -1.96 0.73", "112 (In2Zn2) 1.95 2.26 3.27 3.12 3.34 3.25 0.66", "113 (In4) 2.17 2.48 -1.95 -1.77 -2.13 -1.94 0.38", "114 (In4) 2.08 2.50 2.87 2.75 3.01 2.87 0.78", "115 (In3) 2.05 2.08 6.19 5.67 6.51 6.17 0.29", "116 (In2Zn) 1.93 2.13 4.92 4.51 5.20 4.91 0.46", "117 (In4) 2.11 2.41 2.92 2.68 3.06 2.90 0.36", "118 (In2Zn2) 1.94 2.30 1.84 1.76 1.88 1.82 0.55", "119 (In3) 2.03 2.09 5.22 4.78 5.54 5.21 0.34", "120 (In3) 2.12 2.18 5.87 5.45 6.17 5.87 0.66", "121 (In3Zn) 2.05 2.28 -2.98 -2.74 -3.17 -2.96 0.57", "122 (In3) 2.05 2.17 -4.60 -4.24 -4.87 -4.58 0.54", "123 (In4) 2.19 2.27 1.25 1.09 1.32 1.24 0.57", "124 (In4Zn) 2.12 2.41 -1.27 -1.20 1.34 -1.25 0.94", "125 (In4) 2.14 2.32 -1.81 -1.74 -1.90 -1.78 0.51", "126 (In3) 2.11 2.18 4.24 3.88 4.57 4.24 0.74", "127 (In5) 2.18 2.58 -1.80 -1.69 -1.85 -1.78 0.38", "128 (In3Zn) 1.95 2.43 3.79 3.45 4.01 3.77 0.46", "129 (In2Zn) 1.92 2.07 4.62 4.18 4.92 4.62 0.94", "130 (In3Zn) 2.05 2.30 2.91 2.79 3.02 2.90 0.45", "131 (In4) 2.05 2.21 -1.45 -1.39 -1.53 -1.44 0.78", "132 (In3) 2.04 2.10 5.03 4.59 5.31 5.02 0.18", "133 (In4) 2.09 2.36 2.20 2.12 2.23 2.19 0.79", "134 (In3) 2.06 2.26 3.45 3.25 3.55 3.45 0.39", "135 (In4) 2.18 2.26 1.54 1.42 1.70 1.54 0.45", "136 (In4) 2.04 2.43 3.25 3.11 3.33 3.23 0.88", "137 (In3) 2.06 2.24 5.37 5.00 5.64 5.36 0.58", "138 (In2Zn2) 1.95 2.30 1.30 1.34 1.34 1.29 0.36", "139 (In4) 2.10 2.38 2.10 2.04 2.17 2.10 0.81", "140 (In3Zn) 2.07 2.42 3.56 3.36 3.76 3.55 0.58", "141 (In3) 2.03 2.08 4.89 4.47 5.21 4.88 0.19", "142 (In3Zn) 2.07 2.20 3.97 3.86 4.07 3.94 0.76", "143 (In4) 2.12 2.22 0.74 0.73 0.77 0.75 0.64", "144 (In3Zn) 2.03 2.36 2.16 1.91 2.31 2.14 0.71", "145 (In4) 2.12 2.52 -1.98 -1.86 -2.10 -1.98 0.84", "146 (In3) 2.06 2.15 3.71 3.43 3.87 3.70 0.46", "147 (In4) 2.10 2.26 -2.60 -2.41 -2.77 -2.60 0.55", "148 (In4) 2.08 2.59 -4.26 -3.94 -4.50 -4.24 0.85", "149 (In3Zn) 2.03 2.22 1.51 1.51 1.55 1.51 0.42", "150 (In4) 2.15 2.31 2.39 2.28 -2.51 2.39 0.96", "151 (In4Zn) 2.04 2.53 1.38 1.40 1.32 1.35 0.24", "152 (In3Zn) 2.01 2.28 -3.20 -2.99 -3.41 -3.17 0.61", "153 (In3) 2.09 2.13 5.19 4.77 5.48 5.19 0.55", "154 (In3) 2.08 2.17 3.61 3.41 3.76 3.61 0.77", "155 (In4Zn) 2.21 2.38 1.42 1.42 1.44 1.40 0.65", "156 (In3) 1.99 2.11 4.71 4.26 5.02 4.70 0.11", "157 (In3Zn) 2.04 2.18 0.93 0.92 0.91 0.92 0.95", "158 (In4) 2.15 2.31 2.86 2.63 3.05 2.85 0.23", "159 (In4) 2.13 2.33 2.95 2.77 3.07 2.94 0.56", "160 (In3Zn) 2.05 2.16 -1.69 -1.56 -1.82 -1.68 0.34", "161 (In2Zn) 1.91 2.10 4.05 3.52 4.40 4.05 0.19", "162 (In3Zn) 1.93 2.59 3.51 3.25 3.67 3.50 0.78", "163 (In3Zn) 2.00 2.29 -2.31 -2.16 -2.43 -2.29 0.40", "164 (In3) 2.01 2.09 6.15 5.63 6.46 6.14 0.59", "165 (In3) 2.07 2.11 7.89 7.53 8.17 7.88 0.30", "166 (In3) 2.02 2.18 4.68 4.27 4.93 4.68 0.73", "167 (In4) 2.16 2.34 1.02 0.98 1.07 1.02 0.85", "168 (In3Zn) 2.04 2.17 1.90 1.71 1.98 1.90 0.80", "169 (In2Zn2) 1.98 2.18 2.09 1.98 -2.23 -2.09 1.00", "170 (In2Zn2) 1.98 2.17 -2.27 -2.07 -2.49 -2.25 0.84", "171 (In4) 2.12 2.29 2.13 2.00 2.29 2.11 0.32", "172 (In3Zn) 1.97 2.39 -2.62 -2.34 -2.86 -2.61 0.75", "173 (In4) 2.10 2.42 2.99 2.79 3.13 2.97 0.34"], "mean_size_of_C_Q_MHz": {"all": {"r²SCAN": 3.03, "LAK": 2.82, "HSE06": 3.19, "semicore r²SCAN": 3.02}, "the 26 with 3 metals": {"r²SCAN": 4.85, "LAK": 4.46, "HSE06": 5.12, "semicore r²SCAN": 4.84}, "the 71 with 4 metals": {"r²SCAN": 2.46, "LAK": 2.31, "HSE06": 2.59, "semicore r²SCAN": 2.45}, "the 5 with 5 metals": {"r²SCAN": 1.63, "LAK": 1.59, "HSE06": 1.65, "semicore r²SCAN": 1.61}}}, "run_times": ["r²SCAN ground state, with core levels and field gradients, in VASP (174 atoms): 740 s on 16 vCPUs (AMD EPYC).", "LAK ground state, with core levels and field gradients, in VASP (174 atoms): 945 s on 16 vCPUs (AMD EPYC).", "HSE06 ground state, with core levels and field gradients, in VASP (174 atoms): 3,447 s on 16 vCPUs (Intel Xeon).", "semicore r²SCAN ground state, with core levels and field gradients, in VASP (174 atoms): 2,502 s on 16 vCPUs (Intel Xeon)."]}